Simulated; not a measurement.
{"formula": "RbCl", "space_group": "Fm-3m", "property": "relaxed structure and ground state", "method": {"name": "r²SCAN", "program": "ABINIT 10.8.3", "in_general": "The crystal is relaxed with density functional theory in ABINIT, a plane-wave PAW code, using r²SCAN, a meta-GGA functional, with spin. DFT starts from a learned potential's guess (PET-MAD or PET-OMat) where that lies near the starting structure, and from the starting structure too where the guess goes far. A few collinear magnetic orders are tried wherever a moment survives, and the relaxation keeps the starting symmetry unless such an order lowers it. All this is at 0 K, for perfectly ordered crystals, without zero-point energy, spin–orbit coupling, a Hubbard U or long-range dispersion forces. ABINIT's PAW files are the JTH set, which was made with PBE."}, "values": {"volume_Å3_per_atom": 36.45, "density_g_per_cm3": 2.75, "formation_energy_eV_per_atom": -2.218, "band_gap_eV": 5.52, "least_direct_gap_eV": 5.52, "magnetic_order": "none"}, "structure": {"cell": {"a": 6.631}, "sites": [["Rb", "4a", 0, 0, 0], ["Cl", "4b", 0.5, 0.5, 0.5]], "relaxed_in": "r²SCAN", "starting_structure": "a measured one from the Crystallography Open Database", "before_relaxation": {"space_group": "Fm-3m", "cell": {"a": 6.579}, "sites": [["Rb", "4a", 0, 0, 0], ["Cl", "4b", 0.5, 0.5, 0.5]]}}, "measured": ["Measured at an unlisted temperature: a = 6.579 Å (source paper unknown; COD 9009736). That cell is probably in the old kX units, and so may be 0.2% too short. The relaxed volume is 2.4% larger."], "notes_on_the_results": {"notes": ["Relaxed RbCl: space group Fm-3m, 2 atoms in the primitive cell, 36.45 Å³ per atom, 2.75 g/cm³", "Neighbours: Rb has 6 Cl at 3.32 Å [RbCl₆ octahedron]. Cl has 6 Rb at 3.32 Å.", "Formation energy: −2.218 eV per atom, from bcc Rb (space group Im-3m) and Cl₂ molecules.", "Magnetism: no moments survive from a start with parallel spins.", "Band gap (r²SCAN): 5.52 eV, direct, at Γ."]}, "run_times": {"this_calculation": ["ABINIT, r²SCAN single point (2 atoms, 4×4×4 k-mesh, spin-polarised, light settings): 27 s on 16 vCPUs (AMD EPYC).", "The learned potential PET-OMat, finite-difference Hessian to precondition DFT's relaxation, 2 runs (2 atoms): 9 s each on 4 vCPUs (AMD EPYC).", "ABINIT, r²SCAN relaxation, 2 runs (2 atoms, 3 steps): 77 s (4×4×4 k-mesh) and 89 s (7×7×7 k-mesh) on 16 vCPUs (AMD EPYC).", "ABINIT, r²SCAN single point with band energies (2 atoms, 5×5×5 k-mesh, bands at 49 k-points): 36 s on 16 vCPUs (AMD EPYC).", "Together these used 62 vCPU-minutes."]}}